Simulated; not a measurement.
{"formula": "Rb6Au2BrCl3", "space_group": "C2/m", "property": "refractive index and optical absorption", "method": {"name": "r²SCAN+rVV10 by independent particles, moved to HSE06's gap, without excitons, local fields, phonons or spin–orbit coupling", "program": "dft", "known_error": "In our tests on 54 crystals with direct gaps over 1.2 eV, it missed the refractive index measured below the gap by 3% on average, while Abbe numbers were about a quarter too high, and absorption near the edge was often only half the measured."}, "notes": ["If p, d or f levels of Au form a band edge, spin–orbit coupling mixes them, which can brighten a weak or forbidden transition, though not one that parity forbids, and can shrink the spread between polarisations.", "The onsets share the error of HSE06's gap. In our tests on 150 semiconductors to which it gave 1 to 4 eV, HSE06 missed the measured gap by 0.3 eV on average, and was up to about 1 eV too narrow in ionic ones.", "Coordinates of k are in the reciprocal axes of the conventional cell.", "The remaining notes are on the crystal's structure and ground state.", "In our tests on compounds of Rh, Ir, Pd, Pt or Au with oxygen or a halogen, the gap in r²SCAN+rVV10 was typically 30 to 50% narrower than HSE06's, which may itself be too wide."], "caution": "Some of these results are doubtful; see the notes after them.", "values": {"refractive_index_at_long_wavelengths": 1.77, "electronic_permittivity": 3.14, "refractive_index_at_589_nm": 1.84, "refractive_index_at_589_nm_by_polarisation": {"at 35° from c": 1.82, "at 49° from a": 1.85, "along b": 1.86}, "birefringence_at_long_wavelengths": 0.021, "birefringence_at_589_nm": 0.04, "abbe_number": 14, "onset_of_direct_absorption_at_1_per_μm_eV": 3.88, "onset_above_band_gap_eV": 0.24, "onset_of_direct_absorption_at_10_per_μm_eV": 3.91, "direct_absorption_at_589_nm_per_μm": 0, "efficiency_of_an_ideal_solar_cell_0.5_μm_thick_by_direct_absorption_percent": 0.1}, "structure": {"cell": {"a": 20.713, "b": 4.707, "c": 9.527, "beta": 104.15}, "sites": [["Rb", "4i", 0.1627, 0, 0.5962], ["Rb", "4i", 0.1696, 0, 0.0796], ["Rb", "4i", 0.4979, 0, 0.2567], ["Au", "4i", 0.3314, 0, 0.6597], ["Br", "2a", 0, 0, 0], ["Cl", "2c", 0, 0, 0.5], ["Cl", "4i", 0.3338, 0, 0.1624]], "relaxed_in": "r²SCAN+rVV10", "starting_structure": "a calculated one from the Alexandria database"}, "ground_state": {"method": "r²SCAN+rVV10", "program": "dft", "energy_above_hull_meV_per_atom": 46, "magnetic_order": "none"}, "notes_on_the_results": {"notes": ["Every transition is moved up by 0.32 eV, which makes the least direct gap 3.88 eV, as in HSE06. The band gap in HSE06 is 3.64 eV, and without phonons nothing is absorbed between the two.", "The transition across r²SCAN+rVV10's least direct gap, at the zone-boundary point k = (1, 0, −0.5), is forbidden or nearly so: its Kane energy 2|p|²/m is under 0.01 eV. The first transition at that point whose mean Kane energy is 1 eV or more lies 0.21 eV higher. But absorption is strong just above that gap, so the transition across the least direct gap doesn't describe the edge.", "Some polarisation reaches 1 per μm at 3.88 eV, and at 4.20 eV all of them do, a spread of 0.33 eV. The first polarisation lies along b and the last at 37° from c, 90° apart.", "Up to 11 eV, the mean ε₂, smoothed by 0.1 eV, has 5 peaks, of which the lowest in energy and the most prominent are 3.6 at 4.5 eV, 4.8 at 5.1 eV, 2.2 at 6.1 eV and 2.2 at 10.5 eV.", "Spin–orbit coupling, which is left out, narrows the least direct gap by 0.06 eV, and may move the onsets by as much."]}, "run_times": {"this_property": ["HSE06 single point with band energies (12 atoms, 15 k-points, bands at 9 k-points): 12 s on 16 vCPUs (AMD EPYC).", "r²SCAN+rVV10 single point with independent-particle optics (12 atoms, 36 k-points, 136 bands, k·p interpolation between the k-points): 1.8 min on 4 vCPUs (Intel Xeon).", "r²SCAN+rVV10 single point with independent-particle optics (12 atoms, 36 k-points, 1 k-point for the optics, 36 empty bands): 50 s on 4 vCPUs (Intel Xeon).", "Together these used 14 vCPU-minutes."]}}